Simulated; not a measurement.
{"formula": "CaRh2GeSi", "space_group": "I4mm", "property": "electric field gradients and quadrupole couplings", "method": {"name": "r²SCAN", "program": "dft", "known_error": "In our tests on 74 crystals, 83 quadrupole couplings of various elements lay typically 10% from the measured ones, and within 25% four times in five, though small ones can be far off."}, "notes": ["The gradients are for atoms at rest. Vzz is the tensor's principal value of largest size. A coupling is the size of eQVzz/h, for the isotope's tabulated quadrupole moment Q (Stone, IAEA, INDC(NDS)-0833, 2021)."], "caution": "Some of these results are doubtful; see the notes after them.", "values": {"sites": {"Ca": {"Vzz_1e21_V_per_m2": -2.0, "asymmetry": 0.0, "Vzz_axis": "along c", "isotope": "43Ca", "quadrupole_coupling_size_MHz": 1.98, "highest_NQR_line_MHz": 0.423}, "Rh": {"Vzz_1e21_V_per_m2": 0.6, "asymmetry": 0.66}, "Ge": {"Vzz_1e21_V_per_m2": 1.9, "asymmetry": 0.0, "isotope": "73Ge", "quadrupole_coupling_size_MHz": 9.02, "highest_NQR_line_MHz": 1.5}, "Si": {"Vzz_1e21_V_per_m2": 2.16, "asymmetry": 0.0}}}, "structure": {"cell": {"a": 4.105, "c": 10.217}, "sites": [["Ca", "2a", 0, 0, 0], ["Rh", "4b", 0, 0.5, 0.2448], ["Ge", "2a", 0, 0, 0.3772], ["Si", "2a", 0, 0, 0.6312]], "relaxed_in": "r²SCAN", "starting_structure": "a calculated one from the Open Quantum Materials Database"}, "ground_state": {"method": "r²SCAN", "program": "dft", "energy_above_hull_meV_per_atom": 0, "magnetic_order": "none"}, "notes_on_the_results": {"notes": ["At Rh, Ge and Si, a coarser mesh of k-points may change the gradient by up to a quarter, or by 0.04 × 10²¹ V/m² where it is small."]}, "run_times": {"this_property": ["r²SCAN single point with electric field gradients, 2 runs (5 atoms): 24 s (2,304 k-points) and 38 s (4,608 k-points) on 4 vCPUs (AMD EPYC)."]}}